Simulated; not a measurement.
{"formula": "GaSi23", "space_group": "Pm-3n", "property": "lattice thermal conductivity", "of": {"temperature_K": 600}, "method": {"name": "the phonons' Boltzmann equation with three-phonon, four-phonon and isotope scattering but none by electrons, and wave-like tunnelling between branches, on forces from r²SCAN", "program": "The DFT code, phono3py 4.13 and FourPhonon 1.3, with our own scripts for the force constants", "known_error": "In our test on six metals, against the lattice's part in published calculations that have the electrons' scattering, three came within 15% and three were about 2 to 4 times too high, and four carbides and nitrides that we checked for their high values were 4 to 9 times too high."}, "notes": ["The conductivity is a mean over directions, for the perfect lattice as it is at 0 K, whether or not that survives to this temperature.", "The force constants were fitted to the forces in 24 randomly displaced supercells, without the long-range forces of Born charges, which need a gap.", "In r²SCAN the crystal has no gap, or one of under 0.1 eV. Heat that electrons carry, which is most of a good metal's, is left out, and so is their scattering of phonons. In our test, InAs, InSb and black phosphorus, whose calculated gaps are under 0.1 eV, came within 13% of their measured conductivities. Cu, TiC and θ-TaN came within 15% of the lattice's part in published calculations that have that scattering, but W was 4 times as high. Al was about 2 to 3.5 times as high as published even without it. TiN, HfN, TaC and NbC, which were checked for their high values, were 4 to 9 times as high as published lattice parts.", "The strongest bonds set the cubic forces' share, which says little of a loosely held atom.", "The carriers' medians are weighted by the heat that each mode carries, and that of the free path needn't be the product of the other two. These medians follow whichever modes still carry the heat, so more scattering can raise them.", "Branches are counted from the lowest at each wavevector.", "The phonons' mesh has 125 wavevectors, and a listed mode's share of the heat is that of all its equivalent wavevectors together. The modes nearest Γ also stand for the longer waves that the mesh misses, so their shares, and those of the lowest frequencies, depend on the mesh. The four-phonon rates are sampled at random, so the lifetime and share of a mode that is scattered mostly that way can be far off.", "Tunnelling between branches is in the conductivity, and is left out of the shares of the heat and of the medians.", "The heat capacity and the diffusivity too are the vibrations' alone.", "The supercells' electrons are smeared by 0.2 eV, which weakens any anomaly that comes from the Fermi surface.", "Wavevectors q are in the reciprocal axes of the conventional cell."], "caution": "Some of these results are doubtful; see the notes after them.", "values": {"conductivity_W_per_m_K": 2.4, "isotopically_pure_conductivity_W_per_m_K": 2.4, "conductivity_in_100_nm_grains_W_per_m_K": 2.1, "frequency_below_which_heat_is_carried_in_100_nm_grains_cm-1": {"50%": 117, "90%": 252}, "percent_of_heat_by_the_lowest_three_branches_in_100_nm_grains": 1, "lattice_thermal_diffusivity_mm2_per_s": 1.4, "isochoric_heat_capacity_MJ_per_m3_K": 1.78, "heat_carriers": {"median_free_path_nm": 14, "median_speed_km_per_s": 4.1, "median_lifetime_ps": 3.4, "percent_of_heat_capacity_that_carries_half_the_heat": 1.3}, "frequency_below_which_heat_is_carried_cm-1": {"50%": 117, "90%": 250}, "percent_of_heat_by_frequency_cm-1": {"0 to 50": 10, "50 to 100": 35, "100 to 150": 15, "150 to 200": 4, "200 to 250": 25, "250 to 300": 6, "over 300": 4}, "percent_of_heat_by_branch": {"1": 0, "2": 0, "3": 0, "4": 0, "5": 0, "6": 0, "7 to 144": 99}, "modes_that_carry_the_most_heat": [{"branch": 7, "at": "q = (1/5, 1/5, 0)", "equivalent_wavevectors": 12, "frequency_cm-1": 45, "speed_km_per_s": 4.2, "lifetime_ps": 13, "percent_of_heat": 7.4}, {"branch": 56, "at": "q = (2/5, 2/5, 1/5)", "equivalent_wavevectors": 24, "frequency_cm-1": 217, "speed_km_per_s": 5.5, "lifetime_ps": 4.1, "percent_of_heat": 5.6}, {"branch": 7, "at": "q = (2/5, 1/5, 0)", "equivalent_wavevectors": 24, "frequency_cm-1": 69, "speed_km_per_s": 4.1, "lifetime_ps": 6.4, "percent_of_heat": 5.5}, {"branch": 9, "at": "q = (1/5, 1/5, 0)", "equivalent_wavevectors": 12, "frequency_cm-1": 78, "speed_km_per_s": 8.0, "lifetime_ps": 2.8, "percent_of_heat": 5.3}, {"branch": 10, "at": "q = (2/5, 1/5, 0)", "equivalent_wavevectors": 24, "frequency_cm-1": 94, "speed_km_per_s": 3.3, "lifetime_ps": 9.3, "percent_of_heat": 4.7}, {"branch": 9, "at": "q = (1/5, 1/5, 1/5)", "equivalent_wavevectors": 8, "frequency_cm-1": 94, "speed_km_per_s": 7.7, "lifetime_ps": 4.2, "percent_of_heat": 4.5}, {"branch": 55, "at": "q = (2/5, 1/5, 0)", "equivalent_wavevectors": 24, "frequency_cm-1": 219, "speed_km_per_s": 4.9, "lifetime_ps": 3.4, "percent_of_heat": 3.8}, {"branch": 57, "at": "q = (2/5, 2/5, 1/5)", "equivalent_wavevectors": 24, "frequency_cm-1": 236, "speed_km_per_s": 4.9, "lifetime_ps": 2.9, "percent_of_heat": 3.1}], "heat_capacity_weighted_anharmonic_linewidth_percent_of_frequency": 7.5, "that_linewidth_without_four_phonon_scattering_percent": 3.4, "cubic_forces_at_classical_thermal_displacements_percent_of_harmonic": 24, "four_phonon_percent_of_heat_carrying_phonons_scattering": 29, "tunnelling_percent_of_conductivity": 25}, "structure": {"cell": {"a": 10.19}, "sites": [["Ga", "2a", 0, 0, 0], ["Si", "6c", 0.25, 0, 0.5], ["Si", "16i", 0.1833, 0.1833, 0.1833], ["Si", "24k", 0, 0.3081, 0.1171]], "relaxed_in": "r²SCAN", "starting_structure": "a calculated one from the Alexandria database"}, "ground_state": {"method": "r²SCAN", "program": "dft", "energy_above_hull_meV_per_atom": 132, "magnetic_order": "none"}, "notes_on_the_results": {"notes": ["The conductivity would be 96% higher without four-phonon scattering, and 3% higher in the relaxation-time approximation. The rise without four-phonon scattering is more than those collisions' share suggests, partly since it rests on modes with little other scattering, which are sampled coarsely.", "Our own correction for the longest sound waves, which phono3py's mesh samples poorly, gives 6% of the conductivity.", "The grains' walls are taken to scatter every phonon. The conductivity in grains includes 0.61 W/(m K) of tunnelling, which was calculated again with the walls' scattering added to the modes' widths.", "Tunnelling isn't calculated again for the mean values without four-phonon scattering and with one isotope of each element, but is held at 0.62 W/(m K).", "By the fitted force constants, the lowest optical mode at Γ is 21 cm⁻¹, with 100% of its kinetic energy on Ga; and the lowest mode of the waves that double the cell, at M, is 6 cm⁻¹, with 100% of its kinetic energy on Ga. Under 40 cm⁻¹ the fit can be off by tens of cm⁻¹, and can hide a weak instability. A mode can be low because its atoms are heavy, so these shares needn't show which atom is held most loosely.", "At 600 K its phonons are strongly damped. Heat then also shifts their frequencies, which is left out, and can change the value by a third or more.", "In its harmonic spectrum, by frozen waves, a mode at Γ or on the zone's boundary is too soft, beside the calculation's noise, to be sure of its frequency or that it's real.", "The remaining notes are on the crystal's structure and ground state.", "The ground state's Fermi level lies about 0.3 eV above a gap of about 0.9 eV, with 2 electrons between them for every 48 atoms."]}, "run_times": {"this_property": ["Drawing of randomly displaced supercells: 3 s on 4 vCPUs (AMD EPYC).", "r²SCAN single point, 28 runs: from 34 s (192 atoms, 4 k-points) to 3.6 min (240 atoms, 12 k-points) on 16 vCPUs (AMD EPYC), summing to 56 min.", "phono3py and FourPhonon, phonon Boltzmann transport with three-phonon scattering and randomly sampled four-phonon processes, after a fit of force constants to given forces (48 atoms, 125 three-phonon q-points): 4.6 min on 16 vCPUs (AMD EPYC).", "Together these used 16 vCPU-hours."]}}